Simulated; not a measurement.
{"formula": "Ag2HfF7", "space_group": "C2/c", "property": "infrared spectrum", "method": {"name": "r²SCAN, from the harmonic vibrations at Γ and the Born charges, with those charges from Berry phases, and with the electronic permittivity in HSE06", "program": "dft", "known_error": "In our tests of r²SCAN on 200 measured infrared and Raman lines of 41 crystals, half of the frequencies were within 1.6% and nine in ten within 7%, soft ones worst, but no intensity was compared with a measurement; none of those tests was on a magnet."}, "notes": ["In our tests HSE06's electronic permittivity was 5% below the measured one in MnO, and 7 to 25% below PBEsol+U's in four oxides.", "By symmetry, the optical modes are 14Ag + 16Bg, seen in Raman spectra alone; and 13Au + 14Bu, seen in infrared spectra alone.", "Only a few kinds of bond are examined in naming a mode's motion, so it may also stretch others.", "The lines are at their harmonic, transverse frequencies. Stability away from Γ wasn't calculated. Intensities are areas, averaged over directions and for a mole of the formula as it's written. A relative one has the largest as 100, and is null where symmetry forbids the line. Brackets give the direction of the field that is absorbed. Only the main shares of the kinetic energy are given.", "The values leave out spin–orbit coupling.", "The remaining notes are on the crystal's structure and ground state.", "r²SCAN can choose the wrong magnetic order, or give one to a crystal that really has none."], "caution": "The crystal's structure or ground state is in some doubt; see the notes after the results.", "structure": {"cell": {"a": 11.885, "b": 6.285, "c": 7.378, "beta": 120.18}, "sites": [["Ag", "8f", 0.1643, -0.0049, 0.2274], ["Hf", "4e", 0, 0.5054, 0.25], ["F", "4e", 0, 0.884, 0.25], ["F", "8f", 0.0753, 0.3588, 0.054], ["F", "8f", 0.1214, 0.2628, 0.4203], ["F", "8f", 0.1837, 0.3696, 0.8267]], "relaxed_in": "r²SCAN", "starting_structure": "a calculated one from the Alexandria database"}, "values": {"infrared_active_lines": 27, "strongest_line_cm-1": 359, "its_intensity_km_per_mol": 747, "total_intensity_km_per_mol": 3213, "highest_polar_longitudinal_frequency_cm-1": 545, "lines": [{"frequency_cm-1": 41, "symmetry": "Ag", "relative_intensity": null, "raman_active": true, "kinetic_energy": "Ag 96%"}, {"frequency_cm-1": 51, "symmetry": "Bg", "relative_intensity": null, "raman_active": true, "kinetic_energy": "Ag 80%"}, {"frequency_cm-1": 55, "symmetry": "Au (∥ b)", "relative_intensity": 0, "raman_active": false, "kinetic_energy": "Ag 99%"}, {"frequency_cm-1": 58, "symmetry": "Ag", "relative_intensity": null, "raman_active": true, "kinetic_energy": "Ag 57%, F 24%, Hf 19%"}, {"frequency_cm-1": 60, "symmetry": "Bu (⊥ b)", "relative_intensity": 7, "raman_active": false, "kinetic_energy": "Ag 58%, Hf 28%"}, {"frequency_cm-1": 72, "symmetry": "Bg", "relative_intensity": null, "raman_active": true, "kinetic_energy": "Ag 75%, Hf 18%"}, {"frequency_cm-1": 78, "symmetry": "Bu (⊥ b)", "relative_intensity": 7, "raman_active": false, "kinetic_energy": "F 50%, Ag 40%"}, {"frequency_cm-1": 112, "symmetry": "Bg", "relative_intensity": null, "raman_active": true, "kinetic_energy": "Ag 65%, F 25%"}, {"frequency_cm-1": 123, "symmetry": "Bu (⊥ b)", "relative_intensity": 1, "raman_active": false, "kinetic_energy": "Ag 80%, F 18%"}, {"frequency_cm-1": 126, "symmetry": "Au (∥ b)", "relative_intensity": 0, "raman_active": false, "kinetic_energy": "F 58%, Ag 22%, Hf 20%"}, {"frequency_cm-1": 128, "symmetry": "Ag", "relative_intensity": null, "raman_active": true, "kinetic_energy": "Ag 49%, Hf 32%, F 18%"}, {"frequency_cm-1": 129, "symmetry": "Bg", "relative_intensity": null, "raman_active": true, "kinetic_energy": "F 84%"}, {"frequency_cm-1": 129, "symmetry": "Au (∥ b)", "relative_intensity": 3, "raman_active": false, "kinetic_energy": "F 49%, Ag 39%"}, {"frequency_cm-1": 143, "symmetry": "Ag", "relative_intensity": null, "raman_active": true, "kinetic_energy": "Ag 49%, F 26%, Hf 25%"}, {"frequency_cm-1": 151, "symmetry": "Au (∥ b)", "relative_intensity": 7, "raman_active": false, "kinetic_energy": "Ag 55%, F 43%"}, {"frequency_cm-1": 157, "symmetry": "Bu (⊥ b)", "relative_intensity": 19, "raman_active": false, "kinetic_energy": "F 83%"}, {"frequency_cm-1": 160, "symmetry": "Ag", "relative_intensity": null, "raman_active": true, "kinetic_energy": "F 62%, Ag 31%"}, {"frequency_cm-1": 166, "symmetry": "Bg", "relative_intensity": null, "raman_active": true, "kinetic_energy": "F 40%, Hf 34%, Ag 26%"}, {"frequency_cm-1": 171, "symmetry": "Bg", "relative_intensity": null, "raman_active": true, "kinetic_energy": "F 69%, Hf 18%", "motion": "stretches Ag–F"}, {"frequency_cm-1": 182, "symmetry": "Bu (⊥ b)", "relative_intensity": 11, "raman_active": false, "kinetic_energy": "F 62%, Hf 26%"}, {"frequency_cm-1": 194, "symmetry": "Bg", "relative_intensity": null, "raman_active": true, "kinetic_energy": "F 82%"}, {"frequency_cm-1": 195, "symmetry": "Au (∥ b)", "relative_intensity": 21, "raman_active": false, "kinetic_energy": "F 71%, Ag 29%", "motion": "stretches Ag–F"}, {"frequency_cm-1": 196, "symmetry": "Bg", "relative_intensity": null, "raman_active": true, "kinetic_energy": "Hf 61%, F 30%"}, {"frequency_cm-1": 197, "symmetry": "Bu (⊥ b)", "relative_intensity": 21, "raman_active": false, "kinetic_energy": "F 89%"}, {"frequency_cm-1": 221, "symmetry": "Ag", "relative_intensity": null, "raman_active": true, "kinetic_energy": "F 97%"}, {"frequency_cm-1": 226, "symmetry": "Au (∥ b)", "relative_intensity": 21, "raman_active": false, "kinetic_energy": "F 83%", "motion": "stretches Hf–F"}, {"frequency_cm-1": 237, "symmetry": "Bu (⊥ b)", "relative_intensity": 12, "raman_active": false, "kinetic_energy": "F 87%"}, {"frequency_cm-1": 245, "symmetry": "Ag", "relative_intensity": null, "raman_active": true, "kinetic_energy": "F 91%", "motion": "stretches Ag–F"}, {"frequency_cm-1": 265, "symmetry": "Ag", "relative_intensity": null, "raman_active": true, "kinetic_energy": "F 95%", "motion": "stretches Hf–F"}, {"frequency_cm-1": 268, "symmetry": "Au (∥ b)", "relative_intensity": 5, "raman_active": false, "kinetic_energy": "F 99%"}, {"frequency_cm-1": 275, "symmetry": "Bg", "relative_intensity": null, "raman_active": true, "kinetic_energy": "F 83%", "motion": "stretches Ag–F"}, {"frequency_cm-1": 276, "symmetry": "Bu (⊥ b)", "relative_intensity": 14, "raman_active": false, "kinetic_energy": "F 81%", "motion": "stretches Ag–F and Hf–F"}, {"frequency_cm-1": 293, "symmetry": "Bu (⊥ b)", "relative_intensity": 59, "raman_active": false, "kinetic_energy": "F 86%", "motion": "stretches Ag–F"}, {"frequency_cm-1": 297, "symmetry": "Ag", "relative_intensity": null, "raman_active": true, "kinetic_energy": "F 94%"}, {"frequency_cm-1": 299, "symmetry": "Au (∥ b)", "relative_intensity": 0, "raman_active": false, "kinetic_energy": "F 94%", "motion": "stretches Ag–F and Hf–F"}, {"frequency_cm-1": 311, "symmetry": "Bg", "relative_intensity": null, "raman_active": true, "kinetic_energy": "F 96%"}, {"frequency_cm-1": 326, "symmetry": "Ag", "relative_intensity": null, "raman_active": true, "kinetic_energy": "F 96%", "motion": "stretches Ag–F"}, {"frequency_cm-1": 329, "symmetry": "Au (∥ b)", "relative_intensity": 4, "raman_active": false, "kinetic_energy": "F 98%", "motion": "stretches Ag–F"}, {"frequency_cm-1": 344, "symmetry": "Au (∥ b)", "relative_intensity": 19, "raman_active": false, "kinetic_energy": "F 88%", "motion": "stretches Hf–F"}, {"frequency_cm-1": 345, "symmetry": "Bu (⊥ b)", "relative_intensity": 27, "raman_active": false, "kinetic_energy": "F 98%", "motion": "stretches Ag–F"}, {"frequency_cm-1": 357, "symmetry": "Bg", "relative_intensity": null, "raman_active": true, "kinetic_energy": "F 97%", "motion": "stretches Ag–F"}, {"frequency_cm-1": 359, "symmetry": "Bu (⊥ b)", "relative_intensity": 100, "raman_active": false, "kinetic_energy": "F 97%", "motion": "stretches Hf–F and Ag–F"}, {"frequency_cm-1": 359, "symmetry": "Bg", "relative_intensity": null, "raman_active": true, "kinetic_energy": "F 97%", "motion": "stretches Hf–F"}, {"frequency_cm-1": 376, "symmetry": "Bg", "relative_intensity": null, "raman_active": true, "kinetic_energy": "F 88%", "motion": "stretches Ag–F"}, {"frequency_cm-1": 384, "symmetry": "Bu (⊥ b)", "relative_intensity": 2, "raman_active": false, "kinetic_energy": "F 92%", "motion": "stretches Ag–F"}, {"frequency_cm-1": 390, "symmetry": "Au (∥ b)", "relative_intensity": 25, "raman_active": false, "kinetic_energy": "F 96%"}, {"frequency_cm-1": 391, "symmetry": "Ag", "relative_intensity": null, "raman_active": true, "kinetic_energy": "F 96%", "motion": "stretches Hf–F"}, {"frequency_cm-1": 397, "symmetry": "Bu (⊥ b)", "relative_intensity": 30, "raman_active": false, "kinetic_energy": "F 94%", "motion": "stretches Hf–F"}, {"frequency_cm-1": 402, "symmetry": "Au (∥ b)", "relative_intensity": 7, "raman_active": false, "kinetic_energy": "F 98%", "motion": "stretches Hf–F and Ag–F"}, {"frequency_cm-1": 411, "symmetry": "Bg", "relative_intensity": null, "raman_active": true, "kinetic_energy": "F 95%", "motion": "stretches Hf–F"}, {"frequency_cm-1": 427, "symmetry": "Bg", "relative_intensity": null, "raman_active": true, "kinetic_energy": "F 98%", "motion": "stretches Hf–F"}, {"frequency_cm-1": 428, "symmetry": "Ag", "relative_intensity": null, "raman_active": true, "kinetic_energy": "F 100%", "motion": "stretches Hf–F"}, {"frequency_cm-1": 431, "symmetry": "Bu (⊥ b)", "relative_intensity": 5, "raman_active": false, "kinetic_energy": "F 99%", "motion": "stretches Hf–F"}, {"frequency_cm-1": 439, "symmetry": "Ag", "relative_intensity": null, "raman_active": true, "kinetic_energy": "F 99%", "motion": "stretches Hf–F and Ag–F"}, {"frequency_cm-1": 445, "symmetry": "Bg", "relative_intensity": null, "raman_active": true, "kinetic_energy": "F 96%", "motion": "stretches Hf–F and Ag–F"}, {"frequency_cm-1": 515, "symmetry": "Ag", "relative_intensity": null, "raman_active": true, "kinetic_energy": "F 99%", "motion": "stretches Hf–F"}, {"frequency_cm-1": 539, "symmetry": "Au (∥ b)", "relative_intensity": 2, "raman_active": false, "kinetic_energy": "F 100%", "motion": "stretches Hf–F"}]}, "ground_state": {"method": "r²SCAN", "program": "dft", "energy_above_hull_meV_per_atom": 18, "magnetic_order": "ferromagnetic", "kind_of_order_is_decided_in_this_method": false}, "notes_on_the_results": {"notes": ["For one entry of the Born tensor of the site F1, r²SCAN gives 1.62 e and HSE06 gives 3.93 e. So large a difference is rare in our runs, and either calculation's Born charges may be far off, as may any figure that rests on them.", "The Born charges, as means over directions and each element's atoms, are 1.68 for Ag, 5.05 for Hf and −1.20 for F. A line's dipole needn't follow from the mean Born charges, since their principal values run from 1.35 to 2.07 for Ag and from −3.06 to 1.62 for F.", "The remaining notes are on the crystal's structure and ground state.", "The crystal's relaxation moved far from the starting structure.", "The magnetic order is undecided, since the lowest states are too close to rank with confidence.", "The gap depends on the order: in r²SCAN and on the same k-points, another state, with opposed spins and no net moment, has a gap that is 0.12 eV wider.", "Without a U, the gap in r²SCAN of a compound with moments on an open d shell can be several times too narrow."]}, "run_times": {"this_property": ["r²SCAN finite-difference Γ-point phonons with their ground state (20 atoms, 180 k-points, spin-polarised): 18 min on 16 vCPUs (AMD EPYC).", "r²SCAN single point with Berry-phase polarisation, 31 runs (20 atoms, 180 k-points, spin-polarised): 28 to 83 s each on 16 vCPUs, summing to 29 min.", "HSE06 single point (20 atoms, 36 k-points, spin-polarised): 43 s on 16 vCPUs (AMD EPYC).", "HSE06 DFPT permittivity and Born charges with their ground state (20 atoms, 36 k-points, further k-points of its own for the field's response, spin-polarised): 12 min on 32 vCPUs (AMD EPYC).", "Together these used 19 vCPU-hours."]}}